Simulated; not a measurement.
{"formula": "Mg2Ge", "space_group": "Fm-3m", "property": "sound speeds, the Debye temperature, and rough estimates of the thermal conductivity", "method": {"name": "Christoffel's equation for sound, starting from the crystal as relaxed in PBE+D3", "program": "dft", "run_in": "PBE+D3", "by_quantity": ["Debye temperature, longitudinal speed of sound, transverse speed of sound: PBE+D3, from the elastic constants"], "in_general": "The elastic constants, from strained cells in the ground state's own method, give the speeds and the Debye temperature. Cahill's model gives the conductivity of a glass, and Slack's formula a rough one for the crystal, with no scattering calculated and the anharmonicity guessed from Poisson's ratio. In our test on 51 measured crystals, with r²SCAN's elastic constants, Slack's was typically off by a factor of 2.6, either way. The ground state's own program gives the stresses. Our own scripts fit the elastic constants to them, and apply the published formulas."}, "structure": {"cell": {"a": 6.324}, "sites": [["Mg", "8c", 0.25, 0.25, 0.25], ["Ge", "4a", 0, 0, 0]], "relaxed_in": "PBE+D3", "starting_structure": "a measured one from the Crystallography Open Database"}, "values": {"longitudinal_sound_speed_of_a_polycrystal_in_km/s": 6.06, "shear_sound_speed_of_a_polycrystal_in_km/s": 3.83, "Debye_mean_of_the_sound_speeds_in_km/s": 4.21, "highest_sound_speed_in_any_direction_in_km/s": 6.07, "lowest_sound_speed_in_any_direction_in_km/s": 3.82, "acoustic_impedance_of_a_polycrystal_in_MRayl": 19.3, "Debye_temperature_from_the_elastic_constants_in_K": 454, "least_lattice_thermal_conductivity_at_300_K_by_Cahill's_model_in_W/(m_K)": 0.88, "lattice_thermal_conductivity_at_300_K_by_Slack's_formula_in_W/(m_K)": 40.9}, "notes_on_the_results": {"notes": ["Sound, from the elastic constants by the DFT code's PBE+D3: in a polycrystal 6.06 km/s lengthwise and 3.83 in shear, from a bulk modulus of 54.8 GPa, a shear modulus of 46.7 GPa and a density of 3.18 g/cm³. Its acoustic impedance is 19.3 MRayl.", "The three waves' speeds in km/s are 6.05, 3.84 and 3.84 along a. Over all directions they range from 3.82 to 6.07.", "Debye temperature: 454 K, from a mean speed of 4.21 km/s, which is over the single crystal's directions and weights the slowest waves most.", "Cahill's model gives 0.88 W/(m K) at 300 K for the conductivity that its lattice would have as a glass, which is roughly the least that it could have.", "Slack's formula gives 41 W/(m K) at 300 K, for 3 atoms in the primitive cell and a Grüneisen parameter of 1.17, which is only guessed from Poisson's ratio, 0.17. No scattering of phonons was calculated."]}, "run_times": {"this_calculation": ["PBE+D3 relaxation in a fixed cell for the elastic constants, 2 runs (3 atoms, 17×17×17 k-mesh, 3 steps): 8 to 20 s each on 16 vCPUs (Intel Xeon)."]}}